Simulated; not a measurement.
{"formula": "Ca3Mg", "space_group": "Pm-3m", "property": "orbital make-up of the electronic states", "method": {"name": "r²SCAN, with Löwdin's projections of the states", "program": "our DFT code", "known_error": "In our tests on 61 crystals, our DFT code and VASP agreed within 0.05 eV on a centre and 1 point on a share nine times in ten, but another choice of orbitals often changes a share by 10 to 60% of itself, and typically moves a centre by 0.1 eV, or by 0.3 for an early metal's d and 0.7 for a metal's p."}, "notes": ["Our DFT code projects the states on free atoms' orbitals, made orthogonal by Löwdin's method, and our own script averages over energy, so counts and shares are approximate.", "Densities of states are of both spins, and are converged to about 5%, except beside narrow peaks and in dips. Those at the Fermi level are averaged over about 0.1 eV, so beside a steep edge they take in its tail.", "The rest of the states lies in shells that aren't named, such as most elements' outer s, or in no orbital, as between the atoms. Most metals' empty p shells aren't projected on, so their neighbours' counts and shares take in part of that weight.", "The empty d shell of Ca is projected on for the shares, and not for the counts.", "The d shell of Ca is wide enough to take in part of the neighbours' states, so its weight at the Fermi level can be too high."], "caution": "The crystal's structure or ground state is in some doubt; see the notes after the results.", "structure": {"cell": {"a": 5.279}, "sites": [["Ca", "3c", 0, 0.5, 0.5], ["Mg", "1a", 0, 0, 0]], "relaxed_in": "r²SCAN", "starting_structure": "a calculated one from the Materials Project"}, "values": {"states_at_the_fermi_level_per_eV_per_atom": 1.1, "mean_states_per_eV_per_atom_in_ranges_from_the_fermi_level": {"−1.5 to 0 eV": 0.7, "−0.3 to 0 eV": 1.04, "0 to 0.3 eV": 0.92, "0 to 1.5 eV": 1.23}, "shares_at_the_fermi_level_percent": {"Ca 3d": 67, "the rest": 33}, "states_at_the_fermi_level_per_eV_per_atom_of_its_element": {"Ca 3d": 0.98}}, "ground_state": {"method": "r²SCAN", "program": "our DFT code", "energy_above_hull_meV_per_atom": 42, "magnetic_order": "none"}, "notes_on_the_results": {"notes": ["This analysis names no shell of its elements.", "Within 1.5 eV of the Fermi level the density of states, per eV and atom and averaged over about 0.1 eV, is highest (2.67) at +1.40 eV. Within 1.5 eV of the Fermi level it is lowest (0.46) at −1.40 eV.", "The remaining notes are on the crystal's structure and ground state.", "Another structure of this formula, one from Alexandria in space group P4/mmm, lies 26 meV per atom below the crystal."]}, "run_times": {"this_property": ["Our DFT code, r²SCAN single point with density of states (4 atoms, 7×7×7 k-mesh, 13×13×13 k-mesh for the density of states): 13 s on 4 vCPUs (Intel Xeon)."]}}